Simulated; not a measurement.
{"formula": "ScNbAl4", "space_group": "F-43m", "property": "electric field gradients and quadrupole couplings", "method": {"name": "r²SCAN", "program": "dft", "known_error": "In our tests on 74 crystals, 83 quadrupole couplings of various elements lay typically 10% from the measured ones, and within 25% four times in five, though small ones can be far off."}, "notes": ["The gradients are for atoms at rest. Vzz is the tensor's principal value of largest size. A coupling is the size of eQVzz/h, for the isotope's tabulated quadrupole moment Q (Stone, IAEA, INDC(NDS)-0833, 2021)."], "caution": "The crystal's structure or ground state is in some doubt; see the notes after the results.", "structure": {"cell": {"a": 7.374}, "sites": [["Sc", "4a", 0, 0, 0], ["Nb", "4c", 0.25, 0.25, 0.25], ["Al", "16e", 0.6247, 0.6247, 0.6247]], "relaxed_in": "r²SCAN", "starting_structure": "a calculated one from the Alexandria database"}, "values": {"sites": {"Sc": {"Vzz_1e21_V_per_m2": 0.0}, "Nb": {"Vzz_1e21_V_per_m2": 0.0}, "Al": {"Vzz_1e21_V_per_m2": 0.38, "asymmetry": 0.0, "Vzz_axis": "along ⟨111⟩", "isotope": "27Al", "quadrupole_coupling_size_MHz": 1.35, "highest_NQR_line_MHz": 0.405}}}, "ground_state": {"method": "r²SCAN", "program": "dft", "energy_above_hull_meV_per_atom": 25, "magnetic_order": "none"}, "notes_on_the_results": {"notes": ["Among the atoms of Al, Vzz lies along 4 different directions.", "By Löwdin's projections, Al's p orbital along the axis of Vzz holds 0.69 electrons, and the two across it 0.84 each on average. These counts move charge from anions to cations, so they compare only between sites with like neighbours, and to about 0.03 electron. In our tests an imbalance of under 0.2 electron followed the gradient poorly.", "The remaining notes are on the crystal's structure and ground state.", "The ground state's bands, in r²SCAN, touch or overlap only slightly, and that functional can close a real gap."]}, "run_times": {"this_property": ["r²SCAN single point with electric field gradients, 2 runs (6 atoms): 8 s (12×12×12 k-mesh) and 13 s (16×16×16 k-mesh) on 4 vCPUs (AMD EPYC).", "r²SCAN single point (6 atoms, 1,024 k-points): 7 s on 4 vCPUs (AMD EPYC).", "Together these used 1.9 vCPU-minutes."]}}